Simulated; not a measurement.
{"formula": "Mn4ZnAlC2", "space_group": "P-6m2", "property": "electric field gradients and quadrupole couplings", "method": {"name": "r²SCAN", "program": "dft", "known_error": "In our tests on 74 crystals, none a known magnet or with a U, 83 quadrupole couplings lay typically 10% from the measured ones, but small ones can be far off, and in four salts with nearly degenerate d orbitals Fe's Mössbauer splittings were mostly 1.6 to 3 times too large."}, "notes": ["The gradients are for atoms at rest. Vzz is the tensor's principal value of largest size. A coupling is the size of eQVzz/h, for the isotope's tabulated quadrupole moment Q (Stone, IAEA, INDC(NDS)-0833, 2021). A site's number counts its element's sites in the structure's order.", "The gradients are those of the magnetic state, whose order, uneven filling of the orbitals or slight distortion can give a site a gradient or an asymmetry that the structure's symmetry forbids. Where it makes a site's atoms differ, the largest is given. An NQR line leaves out the hyperfine field of that order, which would split it.", "The remaining notes are on the crystal's structure and ground state.", "r²SCAN can give a metal moments that are too large, or that the real one lacks, and can choose the wrong order."], "caution": "Some of these results are doubtful; see the notes after them.", "structure": {"cell": {"a": 2.874, "c": 12.755}, "sites": [["Mn", "2g", 0, 0, 0.335], ["Mn", "2h", "1/3", "2/3", 0.166], ["Zn", "1a", 0, 0, 0], ["Al", "1d", "1/3", "2/3", 0.5], ["C", "2i", "2/3", "1/3", 0.2496]], "relaxed_in": "r²SCAN", "starting_structure": "a calculated one, made by putting other elements into a structure from the Materials Project or the Crystallography Open Database and relaxing it with the learned potential PET-OMat"}, "values": {"sites": {"Mn1": {"Vzz_1e21_V_per_m2": -0.31, "asymmetry": 0.0, "isotope": "55Mn", "quadrupole_coupling_size_MHz": 2.47, "highest_NQR_line_MHz": 0.74}, "Mn2": {"Vzz_1e21_V_per_m2": 0.76, "asymmetry": 0.0, "isotope": "55Mn", "quadrupole_coupling_size_MHz": 6.09, "highest_NQR_line_MHz": 1.83}, "Zn": {"Vzz_1e21_V_per_m2": -5.99, "asymmetry": 0.0, "isotope": "67Zn", "quadrupole_coupling_size_MHz": 17.7, "highest_NQR_line_MHz": 5.3}, "Al": {"Vzz_1e21_V_per_m2": -2.65, "asymmetry": 0.0, "Vzz_axis": "along c", "isotope": "27Al", "quadrupole_coupling_size_MHz": 9.4, "highest_NQR_line_MHz": 2.82}, "C": {"Vzz_1e21_V_per_m2": 0.44, "asymmetry": 0.0}}}, "ground_state": {"method": "r²SCAN", "program": "dft", "energy_above_hull_meV_per_atom": 11, "magnetic_order": "antiferromagnetic"}, "notes_on_the_results": {"notes": ["By Löwdin's projections, Al's p orbital along the axis of Vzz holds 1.00 electrons, and the two across it 0.74 each on average. These counts move charge from anions to cations, so they compare only between sites with like neighbours, and to about 0.03 electron. In our tests such counts followed large changes of a gradient, but not always those of about 10%.", "At Mn1, Mn2, Zn and C, a coarser mesh of k-points may change the gradient by up to a quarter, or by 0.04 × 10²¹ V/m² where it is small."]}, "run_times": {"this_property": ["r²SCAN single point with electric field gradients, 2 runs (8 atoms, spin-polarised): 44 s (2,420 k-points) and 84 s (5,488 k-points) on 16 vCPUs (AMD EPYC).", "r²SCAN single point (8 atoms, 1,156 k-points, spin-polarised): 30 s on 16 vCPUs (AMD EPYC).", "Together these used 42 vCPU-minutes."]}}